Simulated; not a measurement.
{"formula": "Sc5Si2Bi2", "space_group": "Cmce", "property": "plasma frequency and Fermi velocity", "method": {"name": "r²SCAN", "program": "The DFT code and BoltzTraP2 26.3.1", "known_error": "In our tests on 28 metals, its plasma frequencies missed the measured ones by 13% in the median and were mostly too high, most of all in the magnets Fe and FeSn, at 1.7 and 2.6 times the measured."}, "notes": ["BoltzTraP2 interpolated the bands from 620 irreducible k-points. The sums over the Fermi surface are at 300 K, without spin–orbit coupling. The plasma frequency is Drude's, unscreened. All electrons are taken to have one mean free path λ, which isn't calculated. Correlations that make electrons heavier are left out."], "values": {"plasma_frequency_eV": 1.75, "rms_fermi_velocity_1e5_m_per_s": 2.19, "resistivity_times_mean_free_path_1e-16_ohm_m2": 38.0, "lowest_plasma_frequency_eV": 0.95, "highest_plasma_frequency_eV": 2.09, "resistivity_times_mean_free_path_along_best_axis_1e-16_ohm_m2": 28.8, "resistivity_times_mean_free_path_along_worst_axis_1e-16_ohm_m2": 95.6}, "structure": {"cell": {"a": 14.485, "b": 7.436, "c": 7.45}, "sites": [["Sc", "4a", 0, 0, 0], ["Sc", "16g", 0.1197, 0.1632, 0.3354], ["Si", "8f", 0, 0.1334, 0.6315], ["Bi", "8d", 0.2071, 0, 0]], "relaxed_in": "r²SCAN", "starting_structure": "a calculated one from the Alexandria database"}, "ground_state": {"method": "r²SCAN", "program": "dft", "energy_above_hull_meV_per_atom": 0, "magnetic_order": "none"}, "notes_on_the_results": {"notes": ["The plasma frequency is 2.09 eV along b, 1.98 along c and 0.95 along a, with a root mean square of 1.75. On their own k-mesh, these sums have 0.55 states per eV and atom at the Fermi level.", "The resistivity times λ is 28.8 × 10⁻¹⁶ Ω m² along b, 29.7 along c and 95.6 along a, with a harmonic mean of 38.0."]}, "run_times": {"this_property": ["r²SCAN single point with band energies, 7 runs (18 atoms, 144 k-points): from 16 s (bands at 42 k-points) to 50 s (bands at 620 k-points) on 16 vCPUs (AMD EPYC), summing to 4.3 min.", "BoltzTraP2, band interpolation and Boltzmann transport, 4 runs (18 atoms, 10 bands): from 2 s (42 irreducible k-points) to 4 s (620 irreducible k-points) on 4 vCPUs (AMD EPYC), summing to 10 s.", "Together these used 69 vCPU-minutes."]}}